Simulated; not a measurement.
{"formula": "Pd3Si", "space_group": "Pnma", "property": "relaxed structure and ground state", "method": {"name": "AM05", "program": "VASP 6.6.1", "in_general": "The crystal is relaxed with density functional theory in VASP, a plane-wave PAW code, using AM05, a GGA functional, with spin. DFT starts from a learned potential's guess (PET-MAD or PET-OMat) where that lies near the starting structure, and from the starting structure too where the guess goes far. A few collinear magnetic orders are tried wherever a moment survives, and the relaxation keeps the starting symmetry unless such an order lowers it. All this is at 0 K, for perfectly ordered crystals, without zero-point energy, spin–orbit coupling, a Hubbard U or long-range dispersion forces. VASP gives the energies, forces and stresses, and our own optimiser moves the atoms and the cell, with the stress corrected for the finite cutoff."}, "values": {"volume_Å3_per_atom": 14.14, "density_g_per_cm3": 10.2, "formation_energy_eV_per_atom": -0.672, "band_gap_eV": 0.0, "magnetic_order": "none"}, "structure": {"cell": {"a": 5.731, "b": 7.532, "c": 5.24}, "sites": [["Pd", "4c", 0.0048, 0.25, 0.093], ["Pd", "8d", 0.1817, 0.0491, 0.6787], ["Si", "4c", 0.3986, 0.25, 0.9691]], "relaxed_in": "AM05", "starting_structure": "a calculated one from the Materials Project", "before_relaxation": {"space_group": "Pnma", "cell": {"a": 5.823, "b": 7.556, "c": 5.292}, "sites": [["Pd", "4c", 0.0054, 0.25, 0.0965], ["Pd", "8d", 0.1783, 0.0521, 0.6769], ["Si", "4c", 0.394, 0.25, 0.9701]]}}, "notes_on_the_results": {"notes": ["Relaxed Pd₃Si: space group Pnma, 16 atoms in the primitive cell, 14.14 Å³ per atom, 10.20 g/cm³", "Neighbours: Pd1 has 2 Si at 2.35 and 2.37 Å (121° apart) and 8 Pd at 2.77 to 2.92 Å. Pd2 has 3 Si (1 at 2.35, 1 at 2.48 and 1 at 2.55 Å) and 10 Pd at 2.77 to 3.03 Å. Si has 8 Pd at 2.35 to 2.55 Å. The shortest Si–Si distance is 3.67 Å.", "DFT ends in this structure both from the starting structure and from a learned potential's guess.", "Formation energy: −0.672 eV per atom, from fcc Pd (space group Fm-3m) and Si (space group Fd-3m).", "Magnetism: no moments. No lower state came from starting with parallel spins.", "Band gap (AM05): none, as the valence and conduction bands overlap, by at least 0.69 eV. The density of states at the Fermi level, averaged over about 0.1 eV, is 0.20 per eV per atom."]}, "run_times": {"this_calculation": ["VASP, AM05 single point, 6 runs (16 atoms): from 73 s to 3.7 min (both of those: 24 k-points, spin-polarised, light settings) on 32 vCPUs, summing to 12 min.", "The learned potential PET-OMat, finite-difference Hessian to precondition DFT's relaxation, 3 runs (16 atoms): 9 to 14 s each on 4 vCPUs (AMD EPYC), summing to 36 s.", "VASP, AM05 relaxation, 3 runs (16 atoms): from 2.6 min (36 k-points, 3 steps) to 15 min (80 k-points, 11 steps) on 32 vCPUs (AMD EPYC), summing to 22 min.", "VASP, AM05 single point with band energies (16 atoms, 200 k-points, bands at 509 k-points): 11 min on 32 vCPUs (AMD EPYC).", "Together these used 24 vCPU-hours."]}}